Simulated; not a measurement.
{"step": "MoF6* + SiH3* → MoF5* + SiH3F*", "face": "Mo₃Si(110)", "about": "Part of a network of reactions for the thermal atomic layer deposition of Mo3Si on itself. The slab was cut from the crystal at rev-vdW-DF2's lattice (a = 4.891 Å), and is 6.7 Å thick, with its lowest 44% of atoms held and Si outermost. In rev-vdW-DF2 it had the lowest surface energy of 15 endings of 5 low-index faces that aren't polar, each in its smallest cell, at chemical potentials midway between those of the film's equilibria with its two neighbouring solids. In rev-vdW-DF2's tests of this slab with Cl, CO and an adatom, a finer k-mesh than the energies' moved an energy of adsorption by up to 0.008 eV (0.5%), a wider cell (where the site was the same) by 0.005 eV (0.3%), and more held layers by 0.05 eV (3.1%), where the percentages are of those energies' mean size.", "method": "Plane-wave PAW DFT in our DFT code. rev-vdW-DF2 made the structures and vibrations, from starts that learned potentials proposed, and r²SCAN+rVV10, optB88-vdW and RPBE are single points on those structures. optB88-vdW is close kin to rev-vdW-DF2, so their agreement shows little, and RPBE has no dispersion, so it binds large fragments too weakly. A star marks what is adsorbed. Each fragment is alone in its cell on a clean face, where a film that grows is crowded and rough. Energies are electronic, with no zero-point energy unless they say so. The slab is Mo48Si24, with its lowest 32 atoms held, in a cell of 1.35 nm² by 25 Å, with a dipole correction. Its k-mesh is 2×2 shifted for structures and 3×3 shifted for energies, which are extrapolated from a Gaussian smearing of 0.2 eV. Each energy had a search for lower electronic states. rev-vdW-DF2's also tested for a magnet, and the other methods have spin only where it found one. Wavenumbers are with the slab held still, so by the reduced mass the stretch of a bond to one of its atoms is too low, by up to about half where that atom is much the lighter. Reactants and products are each at their lowest found, and apart, from runs that aren't among those timed here. For a metal complex that any cycle doses, a whole silane, H2, O2, O3 and N2O, that is only among the forms in which it lands from the gas. Atoms count as bonded within 1.22 times the sum of their covalent radii plus 0.1 Å, and hollows of different stacking aren't told apart.", "search": "The learned potential PET-MAD began 36 scans and 80 guesses with the bonds half made, and refined the lowest, which it also tried at 24 other places. Another learned potential climbed from 32 copies of the lowest tops. DFT tried 2 of the lowest paths, and a lower one may exist. Moves between sites and conformers are taken to be faster than the step. One calculator jumped between all these structures, which is the likely cause of any warning on its trajectory's energy.", "known_errors": ["Against 15 barriers of small molecules on Ru, Rh, Ir and NiAl, derived from measurements (three are those of functionals that match molecular beams, one of them RPBE), the mean absolute error was 0.41 eV (46% of the mean size) in rev-vdW-DF2, 0.50 (55%) in r²SCAN+rVV10, 0.35 (39%) in optB88-vdW and 0.16 (18%) in RPBE. On average rev-vdW-DF2 put the 7 from the gas 0.56 eV (77%) too low, the 5 splittings on the surface 0.29 eV (31%) too low and the 3 recombinations 0.28 eV (22%) too high. In rev-vdW-DF2, 29 differences between them of over 0.2 eV (0.87 on average) were 58% off, and 86% had the right sign. So rev-vdW-DF2 missed our pass mark (0.2 eV and 25%, with differences under 50% off and 85% right in sign). RPBE met it. Trends between faces are barely tested. No measured case had a halogen, a precursor or a large ligand, or was on Mo or a silicide.", "In all 26 whole reactions that were checked against tabulated enthalpies (of metal halides, carbonyls and RuO₄), all four methods put the way from the gaseous precursor to the film too far uphill, by a mean 1.6 to 1.9 eV a molecule (47% to 57% of the mean size). Their spread doesn't show this error, and how it's shared among the steps is unknown.", "A random 162 steps were searched again on PET-MAD alone, about three times as hard and from another seed. In rev-vdW-DF2 its top was over 0.1 eV lower (about 14% of a typical barrier) in 24, and that much higher in 11. Only 10 of the lower ones were converged saddles that lead to the products, and those were at most 0.5 eV lower.", "As a test of the program alone, VASP made r²SCAN+rVV10 single points on the same structures for 1099 steps of smaller fragments without spin. Its barriers differed from our DFT code's by a mean 0.004 eV (0.6% of their mean size), and by at most 0.03."], "outcome": "The top is a saddle that was converged on DFT's forces, with a negative curvature along its mode. DFT relaxations from its two sides gave the structures before and after it. Those could stop at 0.05 eV/Å, so either may be a shelf and no true minimum. It's the highest point of a path of several stages, not all of which DFT followed.", "top_above_the_reactants_eV": {"rev-vdW-DF2": 0.51, "r²SCAN+rVV10": 0.58, "optB88-vdW": 0.54, "RPBE": 1.07, "range": "0.56 eV, 83% of their mean size (0.07 eV without RPBE)"}, "reaction_energy_eV": {"rev-vdW-DF2": -1.59, "r²SCAN+rVV10": -1.41, "optB88-vdW": -1.45, "RPBE": -1.05, "range": "0.54 eV, 39% of their mean size (0.18 eV without RPBE)", "signs": "agree"}, "rates": {"about": "By transition-state theory, at kT/h over the highest in free energy of the top and the two sides, with no tunnelling, diffusion or count of equivalent paths. Where two fragments meet, a constant is per site, and is to be multiplied by both coverages. The adsorbate's atoms vibrate harmonically on a rigid slab, with imaginary modes and those under 50 cm⁻¹ raised to that, which understates the entropy of what is loosely bound.", "°C": [200, 300, 400], "forward": {"rev-vdW-DF2_zero_point_change_to_the_top_eV": 0.03, "rev-vdW-DF2_prefactor_over_the_top_at_300_°C_per_s": "3.0e+11", "log10_rate_constant_per_s": {"rev-vdW-DF2": [5.7, 6.7, 7.4], "r²SCAN+rVV10": [5.0, 6.1, 6.9], "optB88-vdW": [5.4, 6.5, 7.2], "RPBE": [-0.2, 1.8, 3.2], "range": [5.9, 4.9, 4.2], "range_without_RPBE": [0.7, 0.6, 0.5]}}, "backward": {"rev-vdW-DF2_zero_point_change_to_the_top_eV": -0.05, "rev-vdW-DF2_prefactor_over_the_top_at_300_°C_per_s": "1.5e+13", "log10_rate_constant_per_s": {"rev-vdW-DF2": [-8.7, -4.8, -2.1], "r²SCAN+rVV10": [-7.5, -3.9, -1.3], "optB88-vdW": [-7.5, -3.9, -1.3], "RPBE": [-8.9, -5.0, -2.2], "range": [1.4, 1.1, 0.9], "range_without_RPBE": [1.2, 0.9, 0.8]}}}, "in_rev-vdW-DF2": {"apart": {"MoF6*": "F to 1 Si (×2); F to 1 Mo", "SiH3*": "Si to 2 Mo and 2 Si; H to 1 Mo (×2)", "MoF5*": "Mo to 3 Mo and 3 Si; F to 1 Mo; F to 1 Si (×3)", "SiH3F*": "Si to 2 Mo and 2 Si; H to 1 Mo (×2)"}, "along_the_path": {"before": {"eV_against_the_top_on_the_structures_mesh": -0.34, "parting_Mo1–F5_Å": 1.88, "forming_F5–Si8_Å": 3.42, "bonded": "Mo to 2 Mo and 1 Si; F to 1 Si; F to 1 Mo (×2); Si to 2 Mo and 2 Si; H to 1 Mo (×2)"}, "top": {"eV_against_the_top_on_the_structures_mesh": 0.0, "parting_Mo1–F5_Å": 2.04, "forming_F5–Si8_Å": 2.13, "bonded": "Mo to 2 Mo and 1 Si; F to 1 Si; F to 1 Mo (×2); Si to 2 Mo and 1 Si; H to 1 Mo (×2)"}, "after": {"eV_against_the_top_on_the_structures_mesh": -0.95, "parting_Mo1–F5_Å": 3.22, "forming_F5–Si8_Å": 1.61, "bonded": "Mo to 2 Mo and 2 Si; F to 1 Si (×2); F to 1 Mo (×2); Si to 1 Mo and 1 Si; H to 1 Mo (×2)"}}, "at_the_top": {"bonds_to_the_slab_Å": {"Mo1–Si(s)": [2.88], "Mo1–Mo(s)": [3.06, 3.36], "F4–Si(s)": [1.72], "F6–Mo(s)": [2.15], "F7–Mo(s)": [2.16], "Si8–Si(s)": [2.31], "Si8–Mo(s)": [2.59, 2.87], "H9–Mo(s)": [1.78], "H11–Mo(s)": [1.81]}, "own_bonds_Å": {"Mo1–F2": 1.89, "Mo1–F3": 1.86, "Mo1–F4": 2.23, "Mo1–F5": 2.04, "Mo1–F6": 2.02, "Mo1–F7": 2.04, "F5–Si8": 2.13, "Si8–H9": 1.84, "Si8–H10": 1.48, "Si8–H11": 1.67}, "bader_charge_e": -1.86, "bader_charges_e": {"Mo1": 2.22, "F2": -0.58, "F3": -0.55, "F4": -0.84, "F5": -0.71, "F6": -0.68, "F7": -0.68, "Si8": 1.51}, "work_function_eV": {"clean": 4.7, "with_it": 5.57}, "d_band_centre_of_the_bonded_atoms_when_clean_eV": -0.28, "moment_of_the_cell_μB": 1.39, "largest_move_of_a_slab_atom_Å": 0.15, "wavenumbers_cm-1": "207i 42 58 90 106 129 134 167 191 201 204 217 235 281 294 317 340 370 384 404 454 461 493 567 586 600 642 728 892 1238 1573 1663 2192", "structure_Å": "Mo1 0.00 0.00 2.25; F2 -1.72 -0.36 2.93; F3 0.46 0.89 3.82; F4 1.79 1.23 1.72; F5 1.51 -1.26 2.76; F6 -0.45 -1.83 1.50; F7 -0.83 1.78 1.69; Si8 2.86 -2.46 1.63; H9 3.96 -3.90 1.30; H10 3.41 -2.67 2.98; H11 3.23 -0.88 1.28; Mo(s) -0.08 -1.26 -0.54; Mo(s) -0.88 1.78 -0.47; Si(s) 1.61 0.90 0.04; Mo(s) 3.95 -4.08 -0.47; Mo(s) 3.18 -1.05 -0.52; Si(s) 1.47 -3.32 -0.01"}}, "notes": ["MoF6* is taken as it lands from the gas, with no full bond from its Mo to the slab. A form with one may be much lower, and may be the one in which it lands on another face.", "Past the top further bonds part, to give MoF5* + SiH2F* + H*, so the path doesn't end at the equation's products, and any backward rate follows only from detailed balance."], "run_times": ["a search for a fragment's poses with the learned potential PET-MAD (79 atoms): 708 s on 16 vCPUs (AMD EPYC).", "a search for a step's saddles with the learned potential PET-MAD (83 atoms): 5,387 s on 16 vCPUs (AMD EPYC).", "rev-vdW-DF2 search for a saddle and its ends in our DFT code, with the learned potential PET-MAD choosing the steps (83 atoms): 3,671 s on 16 vCPUs (AMD EPYC).", "rev-vdW-DF2 relaxation of a slab in our DFT code (72 atoms): 31 s on 16 vCPUs (AMD EPYC).", "rev-vdW-DF2 single point on a slab in our DFT code, with a search for lower electronic states, 3 runs (72 to 83 atoms): 15 to 597 s each on 16 vCPUs (AMD EPYC).", "r²SCAN+rVV10 single point on a slab in our DFT code, with a search for lower electronic states, 2 runs (72 to 83 atoms): 108 to 601 s each on 16 vCPUs (AMD EPYC).", "optB88-vdW single point on a slab in our DFT code, with a search for lower electronic states, 2 runs (72 to 83 atoms): 43 to 386 s each on 16 vCPUs (AMD EPYC).", "RPBE single point on a slab in our DFT code, with a search for lower electronic states, 2 runs (72 to 83 atoms): 35 to 370 s each on 16 vCPUs (AMD EPYC).", "searches for saddles and their ends with a learned potential, and not DFT (83 atoms): 34 s on one shared H100.", "rev-vdW-DF2 force constants of an adsorbate by finite differences in our DFT code, 2 runs (83 atoms): 772 to 1,429 s each on 16 vCPUs (AMD EPYC)."]}